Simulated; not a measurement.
{"formula": "MnCoSi", "space_group": "Pnma", "property": "dilute substitutional solute", "of": {"solute": "Mg"}, "method": {"name": "r²SCAN supercell, relaxed in a fixed cell and corrected for its strain", "program": "dft", "known_error": "In pure non-magnetic metals, plain r²SCAN missed 22 measured heats of solution by 0.13 eV on average and up to 0.5, 32 changes of volume by 0.6 Å³ and up to 3.8, with transition metals' the worst, and 18 bindings with a vacancy by 0.07 eV and up to 0.2, and all three heats at saturation were 0.3 to 0.7 eV too high; no compound was checked; no magnet was checked in this functional."}, "notes": ["One atom of Mg took the place of one of Mn or Co or Si in a ferromagnetic supercell of 72 atoms that repeats every 9.6 Å, and the atoms were relaxed in the fixed cell. Each of three unlike sites was calculated.", "The remaining notes are on the crystal's structure and ground state.", "r²SCAN can give a metal moments that are too large, or that the real one lacks, and can choose the wrong order.", "r²SCAN's large moments on Mn made several metals' volumes over 5% too large in our tests."], "values": {"replaces": "Mn", "heat_of_solution_from_its_element_eV": 0.48, "chemical_potential_of_the_replaced_atom_for_that_heat_from_its_element_eV": -0.43, "heat_of_solution_at_saturation_eV": 0.59, "change_of_volume_Å3_per_solute_atom": 3.7}, "structure": {"cell": {"a": 5.764, "b": 3.705, "c": 6.743}, "sites": [["Mn", "4c", 0.0165, 0.25, 0.1872], ["Co", "4c", 0.1615, 0.25, 0.5581], ["Si", "4c", 0.2757, 0.25, 0.8784]], "relaxed_in": "r²SCAN", "starting_structure": "a measured one from the Crystallography Open Database"}, "ground_state": {"method": "r²SCAN", "program": "dft", "energy_above_hull_meV_per_atom": 0, "magnetic_order": "ferromagnetic"}, "notes_on_the_results": {"notes": ["Its heat of solution on Mn is 0.48 eV, counted from hcp Mg (space group P6_3/mmc). That is for the growth of the host that favours the solute most, with a chemical potential, counted from the element at 0 K, of −0.43 eV for Mn, in equilibrium with solid CoSi from the Materials Project. The heat would be 2.05 eV on Co and 2.12 eV on Si, in the growth that favours each. So those differences needn't be site preferences. The Mg prefers the site of Mn to that of Co by 1.66 eV where the host is grown poorest in Mn, the site of Mn to that of Co by 1.57 eV where it is poorest in Co, and the site of Mn to that of Si by 1.50 eV where it is poorest in Si. At saturation the heat on Mn is 0.59 eV, with chemical potentials, counted from the elements at 0 K, of −0.11 eV for Mg and −0.43 eV for Mn, in equilibrium with solid CoSi from the Materials Project, solid Co₂MnSi from the Materials Project and solid Mg₂Si from the Materials Project. The higher the heat at saturation, the less dissolves.", "With the Mg on Mn, relaxing moves the nearest atoms: 5 Si by 0.06 Å outwards on average; 6 Co by 0.03 Å outwards on average; 2 Mn by 0.01 Å inwards. The Mg ends 0.03 Å off the site, and as nearest neighbours has 5 Si at 2.61 Å, 6 Co at 2.66 to 2.79 Å and 4 Mn at 3.00 to 3.10 Å. By the cell's stress and the host's bulk modulus, each atom of Mg would swell the crystal by 3.7 Å³, or 31% of a mean atom's volume. The Mg has next to no moment. It changes the crystal's net moment by −4.59 μB.", "On Co the Mg would change the volume by +6.9 Å³, and has 4 Si at 2.43 to 2.48 Å, 6 Mn at 2.66 to 2.77 Å and 2 Co at 2.70 Å. On Si it would change the volume by +5.3 Å³, and has 4 Co at 2.37 to 2.47 Å and 5 Mn at 2.59 to 2.66 Å.", "No site between the atoms was calculated. Each cell was relaxed again after the Mg had been pushed 0.3 Å off its place, so that no symmetry could hold it. That gained no more than 0.02 eV. A lower form may still have been missed. Zero-point motion and the entropy of vibrations are left out."]}, "run_times": {"this_property": ["Choice of a supercell: 2 s on 16 vCPUs (Intel Xeon).", "r²SCAN single point (12 atoms, 1,080 k-points, spin-polarised): 2.1 min on 16 vCPUs (AMD EPYC).", "r²SCAN single point, 5 runs (spin-polarised): from 1.7 min (12 atoms, 1,080 k-points) to 15 min (72 atoms, 180 k-points) on 16 vCPUs (AMD EPYC), summing to 45 min.", "r²SCAN relaxation in a fixed cell, 9 runs (72 atoms, 18 k-points, spin-polarised): from 2.2 min (4 steps) to 3.3 min (5 steps) on 16 vCPUs (AMD EPYC), summing to 25 min.", "Together these used 19 vCPU-hours.", "Its runs, timed or not, include those on the perfect crystal, but not any shared ones behind its elements' energies and its competing phases."]}}